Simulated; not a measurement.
{"formula": "ScCu2", "space_group": "I4/mmm", "property": "relaxed structure and ground state", "method": {"name": "PBE0", "program": "dft", "in_general": "The crystal is relaxed with density functional theory in a plane-wave PAW code, using PBE0, a hybrid functional with a quarter of exact exchange, with spin. DFT starts from a learned potential's guess (PET-MAD or PET-OMat) where that lies near the starting structure, and from the starting structure too where the guess goes far. A few collinear magnetic orders are tried wherever a moment survives, and the relaxation keeps the starting symmetry unless such an order lowers it. All this is at 0 K, for perfectly ordered crystals, without zero-point energy, spin–orbit coupling, a Hubbard U or long-range dispersion forces. Here r²SCAN relaxes each crystal first and searches its magnetic orders. PBE0 then relaxes it again on a coarser k-mesh, and its energy is corrected to the usual mesh by the change that r²SCAN shows between the two. In HSE06, where we tested it, that leaves an error of about 2 meV per atom in an insulator, and up to 20 in a metal. Where both functionals give a crystal no moments and a gap of over 0.15 eV, and r²SCAN shows that the coarser mesh displaces its structure, that is corrected in the same way."}, "notes": ["PBE0 began from r²SCAN's result, and ran on a coarser k-mesh. Its energy is corrected to the usual mesh by the change that r²SCAN shows between the two, which in a metal leaves it uncertain by 5 to 20 meV per atom."], "structure": {"cell": {"a": 3.296, "c": 8.396}, "sites": [["Sc", "2a", 0, 0, 0], ["Cu", "4e", 0, 0, 0.3257]], "relaxed_in": "PBE0", "starting_structure": "a calculated one from the Materials Project", "before_relaxation": {"space_group": "I4/mmm", "cell": {"a": 3.276, "c": 8.326}, "sites": [["Sc", "2a", 0, 0, 0], ["Cu", "4e", 0, 0, 0.3262]]}}, "values": {"volume_Å3_per_atom": 15.2, "density_g_per_cm3": 6.26, "formation_energy_eV_per_atom": -0.257, "band_gap_eV": 0.0, "magnetic_order": "none"}, "notes_on_the_results": {"notes": ["Relaxed ScCu₂: space group I4/mmm, 3 atoms in the primitive cell, 15.20 Å³ per atom, 6.26 g/cm³", "Neighbours: Sc has 10 Cu (2 at 2.73 and 8 at 2.75 Å) and 4 Sc at 3.30 Å. Cu has 5 Cu (4 at 2.66 and 1 at 2.93 Å) and 5 Sc (1 at 2.73 and 4 at 2.75 Å).", "Formation energy: −0.257 eV per atom, from hcp Sc (space group P6_3/mmc, ferromagnetic in the lowest state that our search found in PBE0, unlike the real metal) and fcc Cu (space group Fm-3m).", "Magnetism: no moments. No lower state with moments came from a search in r²SCAN.", "r²SCAN had relaxed the crystal to 14.83 Å³ per atom.", "Band gap (PBE0): none, so it is a metal."]}, "run_times": {"this_calculation": ["r²SCAN single point, 6 runs (3 atoms): from 3 s (200 k-points, spin-polarised) to 11 s (864 k-points, spin-polarised, light settings) on 4 vCPUs, summing to 31 s.", "r²SCAN relaxation, 2 runs (3 atoms): 5 s (864 k-points, 7 steps) and 15 s (4,800 k-points, 5 steps) on 4 vCPUs.", "PBE0 relaxation (3 atoms, 512 k-points, 5 steps): 2.2 min on 16 vCPUs (Intel Xeon).", "Together these used 39 vCPU-minutes."]}}